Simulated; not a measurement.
{"formula": "LiNi2TeO6", "space_group": "R3", "property": "refractive index and optical absorption", "method": {"name": "r²SCAN+U by independent particles, moved to HSE06's gap, without excitons, local fields, phonons or spin–orbit coupling", "program": "dft", "known_error": "We have no test on magnets, and in our tests on 54 other crystals with direct gaps over 1.2 eV, it missed the refractive index measured below the gap by 3% on average."}, "notes": ["The onsets share the error of HSE06's gap. In our tests on 44 magnetic insulators of 3d metals, HSE06 missed the measured gap, mostly an edge of absorption, by 0.7 eV on average, and was usually too wide.", "The remaining notes are on the crystal's structure and ground state.", "In our tests on oxides of divalent Mn or Ni, the gap in r²SCAN with a U was mostly too narrow, by up to 1.8 eV.", "r²SCAN+U can choose the wrong magnetic order, or give one to a crystal that really has none."], "caution": "Some of these results are doubtful; see the notes after them.", "values": {"refractive_index_at_long_wavelengths": 2.21, "electronic_permittivity": 4.88, "refractive_index_at_589_nm": 2.44, "refractive_index_at_589_nm_by_polarisation": {"across c": 2.49, "along c": 2.34}, "birefringence_at_long_wavelengths": 0.375, "birefringence_at_589_nm": 0.616, "abbe_number": null, "onset_of_direct_absorption_at_1_per_μm_eV": 2.4, "onset_above_band_gap_eV": 0.11, "onset_of_direct_absorption_at_10_per_μm_eV": 2.46, "direct_absorption_at_589_nm_per_μm": 0, "efficiency_of_an_ideal_solar_cell_0.5_μm_thick_by_direct_absorption_percent": 13.6}, "structure": {"cell": {"a": 5.028, "c": 14.026}, "sites": [["Li", "3a", 0, 0, 0], ["Ni", "3a", 0, 0, 0.2076], ["Ni", "3a", 0, 0, 0.7211], ["Te", "3a", 0, 0, 0.5236], ["O", "9b", 0.0108, 0.3615, 0.7884], ["O", "9b", 0.0447, 0.6889, 0.2778]], "relaxed_in": "r²SCAN+U (U = 2.4 eV on Ni)", "starting_structure": "a calculated one from the Alexandria database"}, "ground_state": {"method": "r²SCAN+U", "program": "dft", "energy_above_hull_meV_per_atom": 31, "magnetic_order": "antiferromagnetic"}, "notes_on_the_results": {"notes": ["Every transition is moved up by 1.42 eV, which makes the least direct gap 2.40 eV, as in HSE06. The band gap in HSE06 is 2.29 eV, and without phonons nothing is absorbed between the two.", "The transition across r²SCAN+U's least direct gap is weak: its Kane energy 2|p|²/m is 0.01 eV, as a mean over polarisations. No transition at that point up to 3.0 eV higher has a mean Kane energy of 1 eV. But absorption is strong just above that gap, so the transition across the least direct gap doesn't describe the edge.", "The polarisations' onsets lie close together: their spread, from where one reaches 1 per μm to where all do, is 0.01 eV.", "Up to 9 eV, the mean ε₂, smoothed by 0.1 eV, has peaks of 4.0 at 2.9 eV and 3.5 at 6.1 eV.", "The mean index rises by 0.0345 from 656 to 486 nm, for an Abbe number of 41.9, which doesn't count, since the crystal absorbs at or near those wavelengths.", "Sunlight (AM1.5G) offers 9.0 mA/cm² above the band gap of 2.29 eV, of which a film 500 nm thick on a mirror, with no reflection at its front, absorbs 7.4 by direct transitions. With only the radiative loss of a perfect absorber with that gap, a film's efficiency would be 13.6%. That is as uncertain as the absorption near the edge.", "The shift exceeds the gap that it corrects, so the strength of the absorption near the edge is uncertain. Where that absorption is strong, the index is uncertain too, even at long wavelengths. In a magnet one shift for all transitions is crude, and those within an ion's own shell, which colour many such crystals, are missing. Its magnetic order, with its orbitals, has less symmetry than the given structure, and so adds to any difference between polarisations. Domains, or warmth, would average that part out. If p, d or f levels of Te form a band edge, spin–orbit coupling mixes them, which can brighten a weak or forbidden transition, though not one that parity forbids.", "The order of its spins splits polarisations that the given structure makes alike, so the spread of the onsets is unsure, and the birefringence may owe something to that order.", "The remaining notes are on the crystal's structure and ground state.", "In its magnetic order, a distortion strains the crystal by up to 2.8% and shifts atoms by up to 0.07 Å, which is averaged out in the structure that is given."]}, "run_times": {"this_property": ["HSE06 single point with band energies (20 atoms, 40 k-points, bands at 6 k-points, spin-polarised): 1.8 min on 16 vCPUs (Intel Xeon).", "r²SCAN+U single point with independent-particle optics (20 atoms, 200 k-points, 100-point k-mesh for the optics, 161 bands, k·p interpolation between the k-points, spin-polarised): 2.2 min on 16 vCPUs (Intel Xeon).", "r²SCAN+U single point with independent-particle optics (20 atoms, 200 k-points, 1 k-point for the optics, 45 empty bands, spin-polarised): 3.0 min on 16 vCPUs (Intel Xeon).", "Together these used 1.9 vCPU-hours."]}}